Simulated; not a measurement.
{"formula": "Fe3PdP2", "space_group": "Pmc2_1", "property": "relaxed structure and formation energy", "method": {"name": "r²SCAN", "program": "dft", "known_error": "On magnetic metals in our tests, it missed measured formation enthalpies by 0.08 eV per atom and volumes by 2% on average. Its competing phases and elements may have used any of our builds. Put on one zero, their energies agreed within 0.13 meV per atom in nine of ten, but about one magnetic run in fifty ended in another state."}, "notes": ["A learned potential took the relaxation's first steps, and DFT finished it. No distortion of lower symmetry was looked for, except any that an order of spins or orbitals brings, so the crystal may be unstable against one.", "The hull is built from a list of measured and predicted phases of these elements, in the same method. Most of those were relaxed by a learned potential and then loosely by DFT, which in a few left the potential's cell as it was.", "In our tests the cohesive energies of 22 transition metals missed by 0.4 eV per atom on average, and a compound carries its elements' errors in proportion.", "A label such as Fe1 counts that element's sites, in the structure's order.", "Our list of phases has no other structure of this formula, so none was compared.", "r²SCAN puts the magnetic metals Cr, Fe and Co too low in energy beside many of their compounds, so one that has been made can seem unstable, most of all where that element is among its competing phases. In our tests, the formation energies of CoSb, Co₂P, Zr₂Co, HfCo₂, FeGe, FeSi and Cr₃Si lay about 0.1 to 0.2 eV per atom above measured ones, but those of Pt's alloys with Cr or Fe (CrPt₃, FePt, FePt₃ and Fe₃Pt) lay about as far below.", "r²SCAN can give a metal moments that are too large, or that the real one lacks, and can choose the wrong order."], "caution": "Some of these results are doubtful; see the notes after them.", "structure": {"cell": {"a": 3.638, "b": 6.557, "c": 5.963}, "sites": [["Fe", "2a", 0, 0.0862, 0], ["Fe", "2a", 0, 0.3124, 0.3792], ["Fe", "2b", 0.5, 0.1827, 0.6686], ["Pd", "2b", 0.5, 0.4122, 0.0499], ["P", "2a", 0, 0.3575, 0.7515], ["P", "2b", 0.5, 0.1188, 0.3057]], "relaxed_in": "r²SCAN", "before_relaxation": {"source": "a guess, made by putting other elements into another crystal's structure, and relaxing or resizing it with learned potentials", "space_group": "Pmc2_1", "cell": {"a": 3.612, "b": 6.545, "c": 5.994}, "sites": [["Fe", "2a", 0, 0.0837, 0], ["Fe", "2a", 0, 0.3133, 0.3766], ["Fe", "2b", 0.5, 0.1785, 0.6686], ["Pd", "2b", 0.5, 0.4135, 0.0515], ["P", "2a", 0, 0.3595, 0.749], ["P", "2b", 0.5, 0.1232, 0.3084]]}}, "values": {"formation_energy_eV_per_atom": -0.328, "energy_above_hull_meV_per_atom": 52, "cohesive_energy_eV_per_atom": 4.47, "band_gap_eV": 0.0, "states_at_fermi_level_per_eV_per_atom": 0.25, "unenhanced_sommerfeld_coefficient_mJ_per_K2_per_mol_of_atoms": 0.59, "density_g_per_cm3": 7.84, "volume_Å3_per_atom": 11.85, "magnetic_order": "antiferromagnetic", "kind_of_order_is_decided_in_this_method": true, "net_moment_μB_per_formula_unit": 0.0, "dimensions_of_bonding": 3, "is_polar": true, "nearest_neighbours_Å": {"Fe–P": 2.14, "Pd–P": 2.46}, "neighbours": {"Fe1": "5 P (1 at 2.32, 2 at 2.54 and 2 at 2.58 Å), 6 Fe at 2.70 to 2.76 Å and 2 Pd at 2.82 Å [1 more P at 3.27 Å]", "Fe2": "4 P (1 at 2.24, 2 at 2.26 and 1 at 2.29 Å), 4 Fe (2 at 2.65, 1 at 2.70 and 1 at 2.71 Å) and 4 Pd at 2.76 Å [FeP₄ tetrahedron, angles 102 to 118°]", "Fe3": "4 P (1 at 2.14, 1 at 2.20 and 2 at 2.21 Å), 6 Fe (2 at 2.65, 2 at 2.73 and 2 at 2.76 Å) and 2 Pd at 2.73 and 2.75 Å [FeP₄ tetrahedron, angles 102 to 113°]", "Pd": "5 P (1 at 2.46, 2 at 2.57 and 2 at 2.65 Å) and 8 Fe at 2.73 to 2.82 Å", "P1": "5 Fe at 2.21 to 2.32 Å and 4 Pd (2 at 2.57 and 2 at 2.65 Å)", "P2": "8 Fe (4 at 2.14 to 2.26 and 4 at 2.54 to 2.58 Å) and 1 Pd at 2.46 Å"}, "shortest_distances_of_other_pairs_Å": {"Pd–Pd": 3.2}, "lowest_mixture_of_other_formulas": [{"formula": "Fe3P", "space_group": "I-4", "share_of_atoms": 0.444, "formation_energy_eV_per_atom": -0.264, "structure_is_from": "the Materials Project"}, {"formula": "FeP", "space_group": "Pnma", "share_of_atoms": 0.333, "formation_energy_eV_per_atom": -0.45, "structure_is_from": "the Materials Project"}, {"formula": "Pd3P", "space_group": "Pnma", "share_of_atoms": 0.222, "formation_energy_eV_per_atom": -0.509, "structure_is_from": "the Materials Project"}], "energy_above_that_mixture_meV_per_atom": 52}, "notes_on_the_results": {"notes": ["The states at the Fermi level are averaged over about 0.1 eV. Its bands overlap so little that this average may be what gives it most of them, so they and the Sommerfeld coefficient are only rough.", "Through its 5 P, Fe1 shares edges with 10 Fe and 2 Pd, and corners with 12 Fe (Fe–P–Fe 121 to 142°) and 4 Pd. Through its 4 P, Fe2 shares edges with 4 Fe and 4 Pd, and corners with 14 Fe (Fe–P–Fe 107 to 142°) and 2 Pd. Through its 4 P, Fe3 shares edges with 6 Fe and 2 Pd, and corners with 10 Fe (Fe–P–Fe 111 to 135°) and 6 Pd. Through its 5 P, Pd shares edges with 8 Fe and 4 Pd, and corners with 12 Fe and 4 Pd (Pd–P–Pd 136°).", "The formation energy is relative to ferromagnetic bcc Fe, fcc Pd (ferromagnetic in r²SCAN, unlike the real metal; the moments lower that metal by about 10 meV per Pd atom) and black P (measured enthalpies usually start from red P or else from white P, which lies higher).", "The relaxed crystal is itself among the listed phases, one built by analogy with a form of Fe₃NiP₂.", "It has no gap, as the valence and conduction bands overlap, by at least 0.20 eV."]}, "run_times": {"relaxation_and_ground_state": ["The learned potential PET-OMat, first guess at the structure, which DFT may not use (12 atoms): 7 s on 4 vCPUs (Intel Xeon).", "r²SCAN single point, 3 runs (12 atoms): from 17 s (320 k-points, light settings) to 19 s (60 k-points, spin-polarised) on 4 vCPUs (AMD EPYC), summing to 55 s.", "r²SCAN single point, 40 runs (spin-polarised): from 13 s (12 atoms, 320 k-points, light settings) to 70 s (24 atoms, 160 k-points, light settings) on 16 vCPUs (AMD EPYC), summing to 23 min.", "r²SCAN relaxation, 7 runs (spin-polarised): from 24 s (12 atoms, 280 k-points, 5 steps) to 65 s (24 atoms, 150 k-points, 5 steps) on 16 vCPUs (AMD EPYC), summing to 4.3 min.", "r²SCAN single point, 2 runs (24 atoms, 160 k-points, spin-polarised, light settings): 4.8 to 7.0 min each on 16 vCPUs (AMD EPYC).", "r²SCAN single point with band energies, 3 runs (24 atoms, 300 k-points, spin-polarised): from 69 s (bands at 15 k-points) to 2.0 min (bands at 170 k-points) on 16 vCPUs (AMD EPYC), summing to 4.3 min.", "Together these used 12 vCPU-hours."]}}